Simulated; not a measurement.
{"formula": "FeCo5", "space_group": "Cmmm", "property": "Bader charges", "method": {"name": "r²SCAN, with Bader's analysis of the density", "program": "our DFT code", "known_error": "In our tests on over 100 crystals, our DFT code's and VASP's mean charges of an element differed by 0.01 e in the median, and by about 0.3 e at most, in perchlorates, where our DFT code's match a calculation with all the electrons."}, "notes": ["A Bader charge is not an oxidation state: in a salt it's usually smaller, and in an alloy it also counts how the atoms share the space.", "Our own script averages the atoms' charges, and gives any maximum of the density on a bond between two like atoms of a non-metal or metalloid to those atoms.", "Electrons between the atoms, as in an electride, count as an atom's unless the density has a maximum there.", "The remaining notes are on the crystal's structure and ground state.", "r²SCAN puts the magnetic metals Cr, Fe and Co too low in energy beside many of their compounds, so one that has been made can seem unstable, most of all where that element is among its competing phases.", "r²SCAN can give a metal moments that are too large, or that the real one lacks, and can choose the wrong order."], "values": {"mean_charges_e": {"Fe": 0.29, "Co": -0.06}, "mean_basin_volumes_Å3": {"Fe": 10.7, "Co": 11.0}}, "structure": {"cell": {"a": 3.508, "b": 10.685, "c": 3.518}, "sites": [["Fe", "2a", 0, 0, 0], ["Co", "2c", 0.5, 0, 0.5], ["Co", "4i", 0, 0.3293, 0], ["Co", "4j", 0, 0.1695, 0.5]], "relaxed_in": "r²SCAN", "starting_structure": "a calculated one from the Alexandria database"}, "ground_state": {"method": "r²SCAN", "program": "our DFT code", "energy_above_hull_meV_per_atom": 59, "magnetic_order": "ferromagnetic"}, "run_times": {"this_property": ["Our DFT code, r²SCAN single point with Bader charges (6 atoms, 1,344 k-points, spin-polarised): 1.8 min on 4 vCPUs (AMD EPYC)."]}}